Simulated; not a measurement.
{"formula": "CuFeCrO4", "space_group": "P4_122", "property": "orbital make-up of the electronic states", "method": {"name": "r²SCAN+U (U = 3 eV on Cu, 2.5 eV on Fe and 1 eV on Cr), with Löwdin's projections of the states", "program": "our DFT code", "known_error": "In our tests on eleven compounds of Cr to Ni, VASP's U, which acts on other orbitals than our DFT code's, gave the d states 1 to 9 points more of the valence edge, in one made the lowest empty state another band's, and moved the d states' centre up by up to 0.4 eV and the anion's p down by up to 0.6 in the five where those were compared, while another choice of orbitals often changes a share by 10 to 60% of itself."}, "notes": ["Our DFT code projects the states on free atoms' orbitals, made orthogonal by Löwdin's method, and our own script averages over energy, so counts and shares are approximate.", "A shell's centre is the mean energy of the middle 80% of its filled states, over all its element's atoms, and its marks are the means around their 10% and 90% points. Its count includes its share of the bonds, so a formally empty shell has one too.", "What a shell has below the lowest energy that is counted, as in the 2s bands of N, O and F, is left out, so its count can be short.", "Energies are from the valence-band top, and states are counted down to −12 eV. A shell may have gaps between its marks, so its centre is a mean and needn't be a level. Weight in a distant band can pull a mark far out, and the centre too.", "The U lowers the filled states of the shell that it acts on and raises the empty ones, so these figures depend on its size.", "The shares of the highest filled and the lowest empty state are means over any states that are degenerate with them. Those within 0.3 eV can differ, since a flatter band nearby can outweigh that state.", "The rest of the states lies in shells that aren't named, such as most elements' outer s, or in no orbital, as between the atoms. Most metals' empty p shells aren't projected on, so their neighbours' counts and shares take in part of that weight.", "The remaining notes are on the crystal's structure and ground state.", "In our tests on ten oxides and oxychlorides of divalent Cu, the gap in r²SCAN with a U missed measured ones by 0.4 eV on average, and was from 1.0 too narrow to 0.4 too wide.", "r²SCAN+U can choose the wrong magnetic order, or give one to a crystal that really has none.", "Where Cu is beyond divalent, the gap and the moments can be false: r²SCAN with a U gave both to LaCuO₃, whose films are paramagnetic metals (Wang et al., arXiv:2504.07369, 2025)."], "caution": "The crystal's structure or ground state is in some doubt; see the notes after the results.", "structure": {"cell": {"a": 5.807, "c": 8.614}, "sites": [["Cu", "4a", 0, 0.2459, 0], ["Fe", "4c", 0.2521, 0.2521, 0.375], ["Cr", "4b", 0.5, 0.2462, 0], ["O", "8d", 0.0202, 0.2551, 0.7396], ["O", "8d", 0.2551, 0.4854, 0.9857]], "relaxed_in": "r²SCAN+U (U = 3 eV on Cu, 2.5 eV on Fe and 1 eV on Cr)", "starting_structure": "a calculated one from the Open Quantum Materials Database"}, "values": {"filled_shells": {"Cu 3d": {"electrons_per_atom": 9.2, "centre_eV": -3.67, "lower_mark_eV": -5.9, "upper_mark_eV": -1.4}, "Fe 3d": {"electrons_per_atom": 5.7, "centre_eV": -5.76, "lower_mark_eV": -7.2, "upper_mark_eV": -1.9}, "Cr 3d": {"electrons_per_atom": 4.1, "centre_eV": -2.21, "lower_mark_eV": -5.7, "upper_mark_eV": -0.3}, "O 2p": {"electrons_per_atom": 5.1, "centre_eV": -3.58, "lower_mark_eV": -6.3, "upper_mark_eV": -1.1}}, "shares_within_0.3_eV_of_the_valence_band_top_percent": {"O 2p": 46, "Cr 3d": 30, "Cu 3d": 16, "Fe 3d": 4, "the rest": 3}, "shares_within_0.3_eV_of_the_conduction_band_bottom_percent": {"Cu 3d": 69, "O 2p": 22, "Cr 3d": 1, "Fe 3d": 1, "the rest": 7}, "shares_of_the_highest_filled_state_percent": {"Cr 3d": 57, "O 2p": 35, "Fe 3d": 5, "Cu 3d": 1, "the rest": 3}, "shares_of_the_lowest_empty_state_percent": {"Cu 3d": 70, "O 2p": 16, "Cr 3d": 2, "Fe 3d": 1, "the rest": 11}, "other_spins_edge_below_the_valence_band_top_eV": 0.11, "other_spins_edge_above_the_conduction_band_bottom_eV": 0.7, "top_and_bottom_have_opposite_spins": true}, "ground_state": {"method": "r²SCAN+U", "program": "our DFT code", "energy_above_hull_meV_per_atom": 25, "magnetic_order": "ferrimagnetic"}, "notes_on_the_results": {"notes": ["The remaining notes are on the crystal's structure and ground state.", "The electrons with a U may settle in several states, and this is the lowest that a search found in this cell."]}, "run_times": {"this_property": ["Our DFT code, r²SCAN+U single point with density of states (28 atoms, 75 k-points, 700-point k-mesh for the density of states, spin-polarised): 3.7 min on 16 vCPUs (Intel Xeon)."]}}